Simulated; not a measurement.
{"formula": "SrPdSnGe2", "space_group": "I4mm", "property": "relaxed structure and formation energy", "method": {"name": "r²SCAN", "program": "dft", "known_error": "On alloys and other crystals with few anions or none in our tests, it missed measured formation enthalpies by 0.05 eV per atom and volumes by 1.5% on average. Its competing phases and elements may have used any of our builds. Put on one zero, their energies agreed within 0.13 meV per atom in nine of ten, but about one magnetic run in fifty ended in another state."}, "notes": ["A learned potential took the relaxation's first steps, and DFT finished it. No distortion of lower symmetry was looked for, except any that an order of spins or orbitals brings, so the crystal may be unstable against one.", "The values with spin–orbit coupling rest on a further run, with no atom moved. All the others leave it out.", "The hull is built from a list of measured and predicted phases of these elements, in the same method. Most of those were relaxed by a learned potential and then loosely by DFT, which in a few left the potential's cell as it was.", "In our tests the cohesive energies of 22 transition metals missed by 0.4 eV per atom on average, and a compound carries its elements' errors in proportion.", "The states at the Fermi level are averaged over about 0.1 eV.", "Our list of phases has no other structure of this formula, so none was compared.", "r²SCAN puts grey tin, the reference for Sn, about 0.1 eV per atom too far below white tin, the metal (against the real difference in Mehl et al., arXiv:2010.07168). So a metal's formation energy can be about 0.1 eV too high for each Sn atom, as our fit to measured intermetallics also finds, with a wide scatter. That changes its energy above the hull only where elemental Sn is a competing phase."], "structure": {"cell": {"a": 4.649, "c": 10.48}, "sites": [["Sr", "2a", 0, 0, 0], ["Pd", "2a", 0, 0, 0.3496], ["Sn", "2a", 0, 0, 0.6025], ["Ge", "4b", 0, 0.5, 0.2554]], "relaxed_in": "r²SCAN", "before_relaxation": {"source": "a calculated one from the Open Quantum Materials Database", "space_group": "I4mm", "cell": {"a": 4.682, "c": 10.642}, "sites": [["Sr", "2a", 0, 0, 0], ["Pd", "2a", 0, 0, 0.3517], ["Sn", "2a", 0, 0, 0.6025], ["Ge", "4b", 0, 0.5, 0.2556]]}}, "values": {"formation_energy_eV_per_atom": -0.541, "energy_above_hull_meV_per_atom": 31, "cohesive_energy_eV_per_atom": 3.92, "band_gap_eV": 0.0, "states_at_fermi_level_per_eV_per_atom": 0.34, "unenhanced_sommerfeld_coefficient_mJ_per_K2_per_mol_of_atoms": 0.81, "density_g_per_cm3": 6.71, "volume_Å3_per_atom": 22.66, "magnetic_order": "none", "formation_energy_with_spin_orbit_eV_per_atom": -0.54, "band_gap_with_spin_orbit_eV": 0.0, "states_at_fermi_level_with_spin_orbit_per_eV_per_atom": 0.34, "dimensions_of_bonding": 3, "is_polar": true, "nearest_neighbours_Å": {"Pd–Ge": 2.53, "Pd–Sn": 2.65, "Sr–Sn": 3.46}, "neighbours": {"Sr": "4 Sn at 3.46 Å, 8 Ge (4 at 3.46 and 4 at 3.55 Å) and 5 Pd (4 at 3.65 and 1 at 3.66 Å)", "Pd": "4 Ge at 2.53 Å, 1 Sn at 2.65 Å and 5 Sr (4 at 3.65 and 1 at 3.66 Å)", "Sn": "1 Pd at 2.65 Å, 4 Ge at 2.82 Å and 4 Sr at 3.46 Å", "Ge": "2 Pd at 2.53 Å (134° apart), 2 Sn at 2.82 Å, 4 Ge at 3.29 Å and 4 Sr (2 at 3.46 and 2 at 3.55 Å)"}, "lowest_mixture_of_other_formulas": [{"formula": "SrPdGe3", "space_group": "I4mm", "share_of_atoms": 0.5, "formation_energy_eV_per_atom": -0.561, "structure_is_from": "the Materials Project"}, {"formula": "SrPdSn2Ge", "space_group": "I4mm", "share_of_atoms": 0.5, "formation_energy_eV_per_atom": -0.583, "structure_is_from": "OQMD"}], "energy_above_that_mixture_meV_per_atom": 31}, "notes_on_the_results": {"notes": ["The formation energy is relative to fcc Sr (ferromagnetic in r²SCAN, unlike the real metal; the moments lower that metal by about 8 meV per Sr atom), fcc Pd (ferromagnetic in r²SCAN, unlike the real metal; the moments lower that metal by about 10 meV per Pd atom), grey Sn and diamond Ge.", "No moments survive from a start with parallel spins."]}, "run_times": {"relaxation_and_ground_state": ["The learned potential PET-MAD, first guess at the structure, which DFT may not use (5 atoms): 12 s on 4 vCPUs (AMD EPYC).", "r²SCAN single point, 4 runs (5 atoms): from 6 s (288 k-points, light settings) to 16 s (864 k-points) on 4 vCPUs (AMD EPYC), summing to 40 s.", "r²SCAN relaxation (5 atoms, 400 k-points, 5 steps): 15 s on 4 vCPUs (AMD EPYC).", "r²SCAN relaxation (5 atoms, 864 k-points, 5 steps): 13 s on 16 vCPUs (AMD EPYC).", "r²SCAN single point with band energies (5 atoms, 400 k-points, bands at 199 k-points): 24 s on 4 vCPUs (AMD EPYC).", "r²SCAN single point with density of states (5 atoms, 243 k-points, 1,944-point k-mesh for the density of states): 23 s on 4 vCPUs (AMD EPYC).", "r²SCAN+SOC single point with density of states (5 atoms, 243 k-points, 1,944-point k-mesh for the density of states): 19 s on 16 vCPUs (AMD EPYC).", "Together these used 16 vCPU-minutes."]}}